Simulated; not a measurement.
{"formula": "FeRhS4", "space_group": "P2_1/c", "property": "orbital make-up of the electronic states", "method": {"name": "r²SCAN, with Löwdin's projections of the states", "program": "our DFT code", "known_error": "In our tests on 61 crystals, our DFT code and VASP agreed within 0.05 eV on a centre and 1 point on a share nine times in ten, but another choice of orbitals often changes a share by 10 to 60% of itself, and typically moves a centre by 0.1 eV, or by 0.3 for an early metal's d and 0.7 for a metal's p."}, "notes": ["Our DFT code projects the states on free atoms' orbitals, made orthogonal by Löwdin's method, and our own script averages over energy, so counts and shares are approximate.", "A shell's centre is the mean energy of the middle 80% of its filled states, over all its element's atoms, and its marks are the means around their 10% and 90% points. Its count includes its share of the bonds, so a formally empty shell has one too.", "Energies are from the Fermi level, and states are counted down to −12 eV, or −17 for S 3p. A shell may have gaps between its marks, so its centre is a mean and needn't be a level. Weight in a distant band can pull a mark far out, and the centre too.", "Densities of states are of both spins, and are converged to about 5%, except beside narrow peaks and in dips. Those at the Fermi level are averaged over about 0.1 eV, so beside a steep edge they take in its tail.", "The rest of the states lies in shells that aren't named, such as most elements' outer s, or in no orbital, as between the atoms. Most metals' empty p shells aren't projected on, so their neighbours' counts and shares take in part of that weight.", "The remaining notes are on the crystal's structure and ground state.", "Without a U, r²SCAN can turn an insulating sulfide or selenide with moments into a metal, as r²SCAN did GaV₄S₈ in our tests, though most such metals had no gap in HSE06 either."], "caution": "The crystal's structure or ground state is in some doubt; see the notes after the results.", "structure": {"cell": {"a": 5.564, "b": 5.561, "c": 5.561, "beta": 90.39}, "sites": [["Fe", "2a", 0, 0, 0], ["Rh", "2d", 0.5, 0, 0.5], ["S", "4e", 0.1039, 0.1208, 0.6214], ["S", "4e", 0.3747, 0.6078, 0.6072]], "relaxed_in": "r²SCAN", "starting_structure": "a calculated one, made by putting other elements into a structure from the Materials Project or the Crystallography Open Database and relaxing it with the learned potential PET-OMat"}, "values": {"filled_shells": {"Fe 3d": {"electrons_per_atom": 6.9, "centre_eV": -2.44, "lower_mark_eV": -5.5, "upper_mark_eV": -1.4}, "Rh 4d": {"electrons_per_atom": 7.9, "centre_eV": -3.99, "lower_mark_eV": -7.1, "upper_mark_eV": -2.4}, "S 3p": {"electrons_per_atom": 4.2, "centre_eV": -5.86, "lower_mark_eV": -8.7, "upper_mark_eV": -2.9}}, "states_at_the_fermi_level_per_eV_per_atom": 0.46, "mean_states_per_eV_per_atom_in_ranges_from_the_fermi_level": {"−1.5 to 0 eV": 0.17, "−0.3 to 0 eV": 0.41, "0 to 0.3 eV": 0.61, "0 to 1.5 eV": 0.77}, "shares_at_the_fermi_level_percent": {"S 3p": 36, "Fe 3d": 29, "Rh 4d": 24, "the rest": 11}, "states_at_the_fermi_level_per_eV_per_atom_of_its_element": {"Fe 3d": 0.82, "Rh 4d": 0.66, "S 3p": 0.25}}, "ground_state": {"method": "r²SCAN", "program": "our DFT code", "energy_above_hull_meV_per_atom": 64, "magnetic_order": "ferromagnetic"}, "notes_on_the_results": {"notes": ["Within 1.5 eV of the Fermi level the density of states, per eV and atom and averaged over about 0.1 eV, is highest (0.99) at +1.45 eV. Unaveraged, it is under 0.002, as in a gap or a very light band, from about −1.23 to −0.73 eV.", "The remaining notes are on the crystal's structure and ground state.", "DFT often gives a metal weak moments that the real one lacks, so this one's may not be real."]}, "run_times": {"this_property": ["Our DFT code, r²SCAN single point with density of states (12 atoms, 7×7×7 k-mesh, 12×12×12 k-mesh for the density of states, spin-polarised): 97 s on 16 vCPUs (AMD EPYC)."]}}